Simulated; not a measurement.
{"formula": "Sc4Pt2Zn3", "space_group": "P-3m1", "property": "orbital make-up of the electronic states", "method": {"name": "r²SCAN, with Löwdin's projections of the states", "program": "our DFT code", "known_error": "In our tests on 61 crystals, our DFT code and VASP agreed within 0.05 eV on a centre and 1 point on a share nine times in ten, but another choice of orbitals often changes a share by 10 to 60% of itself, and typically moves a centre by 0.1 eV, or by 0.3 for an early metal's d and 0.7 for a metal's p."}, "notes": ["Our DFT code projects the states on free atoms' orbitals, made orthogonal by Löwdin's method, and our own script averages over energy, so counts and shares are approximate.", "A shell's centre is the mean energy of the middle 80% of its filled states, over all its element's atoms, and its marks are the means around their 10% and 90% points. Its count includes its share of the bonds, so a formally empty shell has one too.", "In our tests against measurement (in arXiv:1505.05245 and arXiv:2007.11150), r²SCAN put the d states of Zn and Cd 1.6 to 3.2 eV too high.", "Energies are from the Fermi level, and states are counted down to −12 eV, or −17 for Sc 3d and Zn 3d. A shell may have gaps between its marks, so its centre is a mean and needn't be a level. Weight in a distant band can pull a mark far out, and the centre too.", "Densities of states are of both spins, and are converged to about 5%, except beside narrow peaks and in dips. Those at the Fermi level are averaged over about 0.1 eV, so beside a steep edge they take in its tail.", "The rest of the states lies in shells that aren't named, such as most elements' outer s, or in no orbital, as between the atoms. Most metals' empty p shells aren't projected on, so their neighbours' counts and shares take in part of that weight.", "The d shell of Sc is wide enough to take in part of the neighbours' states, so its weight in the filled states and at the Fermi level can be too high.", "These states are calculated without spin–orbit coupling, which would split Pt 5d."], "structure": {"cell": {"a": 4.52, "c": 9.184}, "sites": [["Sc", "2c", 0, 0, 0.3297], ["Sc", "2d", "1/3", "2/3", 0.1147], ["Pt", "2d", "1/3", "2/3", 0.8169], ["Zn", "1a", 0, 0, 0], ["Zn", "2d", "1/3", "2/3", 0.5159]], "relaxed_in": "r²SCAN", "starting_structure": "a calculated one from the Alexandria database"}, "values": {"filled_shells": {"Sc 3d": {"electrons_per_atom": 2.0, "centre_eV": -2.15, "lower_mark_eV": -5.0, "upper_mark_eV": -0.2}, "Pt 5d": {"electrons_per_atom": 9.0, "centre_eV": -3.9, "lower_mark_eV": -4.6, "upper_mark_eV": -3.0}, "Zn 3d": {"electrons_per_atom": 9.9, "centre_eV": -7.37, "lower_mark_eV": -7.6, "upper_mark_eV": -7.0}}, "states_at_the_fermi_level_per_eV_per_atom": 0.63, "mean_states_per_eV_per_atom_in_ranges_from_the_fermi_level": {"−1.5 to 0 eV": 0.53, "−0.3 to 0 eV": 0.62, "0 to 0.3 eV": 0.68, "0 to 1.5 eV": 0.75}, "shares_at_the_fermi_level_percent": {"Sc 3d": 64, "Pt 5d": 5, "Zn 3d": 1, "the rest": 31}, "states_at_the_fermi_level_per_eV_per_atom_of_its_element": {"Sc 3d": 0.9, "Pt 5d": 0.13, "Zn 3d": 0.015}}, "ground_state": {"method": "r²SCAN", "program": "our DFT code", "energy_above_hull_meV_per_atom": 38, "magnetic_order": "none"}, "notes_on_the_results": {"notes": ["Within 1.5 eV of the Fermi level the density of states, per eV and atom and averaged over about 0.1 eV, is highest (1.26) at +1.25 eV. Within 1.5 eV of the Fermi level it is lowest (0.38) at the lower end of that range."]}, "run_times": {"this_property": ["Our DFT code, r²SCAN single point with density of states (9 atoms, 324 k-points, 2,023-point k-mesh for the density of states): 14 s on 16 vCPUs (AMD EPYC)."]}}